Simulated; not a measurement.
{"material": "amorphous Hf₇₈Si₂₂ oxynitride with 50% N", "nominal_atomic_percent": {"Hf": 30.0, "N": 30.77, "O": 30.77, "Si": 8.46}, "how_its_cells_were_made": "The learned potential PET-MAD-S 1.6 cooled 6 melts of about 102 atoms (starting temperature 4100 to 4500 K) at 91 to 99 K/ps, with its pressure corrected to DFT's, to 45% of their starting temperature, and then to 300 K in a few ps. VASP, in r²SCAN+rVV10 without spin, then relaxed each glass's atoms and volume at 0 K. Springs kept the hot anions from pairing. So fast a quench leaves more disorder than a real glass has, and the composition may really crystallise or unmix.", "cell": "Number 6 of 6. One cell's values scatter about the glass's.", "atoms_in_the_cell": {"Hf": 31, "N": 32, "O": 32, "Si": 9}, "structure": {"method": "A learned potential's quench, last relaxed in r²SCAN+rVV10 by our DFT code.", "cubic_cell_side_angstrom": 11.048, "positions_angstrom": {"Hf": [[2.3, 3.35, 7.77], [3.12, 10.34, 4.27], [1.45, 10.67, 1.28], [0.53, 3.5, 2.28], [7.19, 9.42, 0.06], [4.88, 2.59, 3.34], [6.6, 10.87, 3.48], [10.43, 2.85, 5.32], [2.59, 2.01, 10.95], [2.68, 6.51, 8.38], [5.06, 3.98, 10.51], [5.33, 7.52, 4.82], [9.8, 9.2, 1.19], [8.77, 6.3, 8.87], [4.47, 1.41, 6.35], [2.55, 4.82, 5.02], [1.64, 9.27, 9.48], [7.88, 3.3, 8.21], [0.84, 7.01, 0.76], [4.61, 10.84, 9.92], [3.59, 5.43, 1.68], [5.26, 7.5, 9.82], [9.03, 6.82, 5.77], [5.16, 4.72, 7.1], [9.69, 1.19, 1.8], [6.6, 5.31, 3.04], [4.03, 9.38, 7.23], [10.49, 2.79, 9.93], [4.28, 8.48, 1.93], [9.57, 10.85, 9.03], [0.92, 0.03, 6.54]], "N": [[9.92, 4.8, 5.82], [4.8, 0.18, 7.99], [1.21, 1.78, 1.49], [3.93, 4.3, 8.72], [8.32, 10.51, 7.32], [2.88, 9.9, 2.34], [1.45, 5.08, 7.3], [9.89, 4.38, 8.66], [10.64, 10.46, 2.64], [3.69, 8.86, 9.22], [0.36, 10.49, 8.36], [4.6, 5.98, 10.9], [8.46, 2.12, 5.97], [5.96, 1.24, 4.89], [6.17, 2.88, 7.07], [9.97, 3.46, 0.71], [7.3, 3.76, 10.2], [3.57, 3.34, 6.18], [2.92, 10.99, 6.33], [5.23, 9.07, 0.29], [6.47, 3.72, 4.3], [2.52, 11.01, 10.54], [7.99, 5.26, 1.5], [7.97, 10.88, 1.65], [0.61, 9.07, 0.21], [10.19, 6.79, 7.55], [5.6, 1.12, 2.09], [3.58, 8.52, 5.24], [8.07, 8.14, 1.55], [1.13, 9.43, 4.84], [5.0, 6.69, 2.92], [2.04, 8.14, 7.31]], "O": [[8.16, 10.66, 4.61], [3.26, 3.77, 0.54], [10.18, 0.74, 10.92], [10.01, 2.5, 3.32], [5.33, 9.37, 3.58], [4.75, 6.75, 7.97], [9.78, 6.66, 10.98], [7.29, 5.25, 7.8], [0.82, 2.16, 6.73], [4.52, 1.89, 10.38], [9.78, 8.29, 4.7], [7.22, 6.57, 4.72], [1.65, 6.63, 4.89], [9.13, 1.78, 8.83], [7.83, 2.36, 1.33], [7.34, 7.06, 10.35], [5.45, 4.11, 1.77], [5.98, 9.04, 6.38], [6.55, 9.2, 8.99], [1.54, 6.99, 9.91], [6.65, 0.4, 10.58], [4.37, 5.84, 5.56], [0.99, 3.72, 4.27], [7.94, 7.74, 7.36], [1.38, 2.66, 9.52], [3.41, 4.18, 3.34], [10.31, 0.53, 5.54], [10.96, 7.91, 2.48], [1.32, 5.21, 1.61], [2.72, 7.29, 1.44], [3.53, 1.27, 4.16], [9.04, 9.38, 10.24]], "Si": [[7.22, 9.21, 7.48], [8.72, 0.38, 5.92], [6.89, 2.58, 5.49], [1.96, 8.05, 5.6], [10.74, 5.2, 7.3], [10.88, 9.06, 3.75], [8.28, 6.72, 0.71], [6.87, 1.04, 1.02], [8.25, 3.82, 0.6]]}}, "density": {"method": "The volume that VASP's r²SCAN+rVV10 gave after the learned potential's quench.", "known_error": "It was 4% from the measured density (root mean square) in 45 oxide glasses and dense films.", "g_per_cm3": 8.31}, "thermal_conductivity": {"method": "Calculated by the harmonic theory of Allen and Feldman, in r²SCAN+rVV10 without spin, by our plane-wave PAW DFT code. That relaxed the cell's atoms again at its volume, to 0.003 eV/Å, and found its force constants by perturbation theory, at 500 eV and Γ. They were interpolated to 4×4×4 wavevectors, with the long-ranged forces of the Born charges. A mode's diffusivity sums its couplings to the others by the heat flux, and we gave that sum's delta function a Gaussian's standard deviation of 1.2 meV, which is four spacings of the lower half of the modes. The modes have Bose–Einstein statistics, and the structure is frozen at every temperature. Anharmonicity, the long free paths of sound waves, any electrons' heat and a film's interfaces are left out.", "known_error": "It usually reads low, and it failed its check on films. For about 55 bulk oxide glasses at room temperature, it gave a median 0.8 of the measured value, and 0.65 to 1.1 for eight in ten. About a quarter of those were measured as diffusivities, which we multiplied by our own heat capacities. For 19 oxide and nitride films the median was 0.8 too, but that range was 0.5 to 1.6, and it predicted the changes between one laboratory's films no better than assuming none. In–Zn and In–Ga–Zn oxides read 0.45 to 0.75, and no oxide of Hf or Zr could be checked. Other temperatures are nearly unchecked, and the cold values can be much lower still, as Si₃N₄'s was at 100 K.", "at_300_k_w_per_m_k": 0.682, "along_x_y_and_z_at_300_k_w_per_m_k": [0.646, 0.755, 0.646], "by_temperature_w_per_m_k": {"100 K": 0.339, "150 K": 0.458, "200 K": 0.553, "250 K": 0.626, "300 K": 0.682, "400 K": 0.756, "500 K": 0.8, "600 K": 0.827}}, "dielectric_response": {"method": "Perturbation theory in r²SCAN+rVV10 by our DFT code, on a shifted 2×2×2 mesh, with the ions' part from the harmonic modes at Γ. One soft mode can dominate that part in a cell.", "known_error": "These weren't themselves checked against measurements. In 356 oxide cells both constants were a median 2% above those of a method in VASP, whose static constant erred by about 25% against measured oxides. That one was 1.6 to 1.8 times too high for five of nine films with much La or Zr, and only 0.4 to 0.6 of the four highest measured constants, those of Nb₂O₅, SrTa₂O₆, LaLuO₃ and a bismuth borate.", "electronic_dielectric_constant": 5.17, "static_dielectric_constant": 17.6, "mean_born_charges_e": {"Hf": 4.69, "N": -2.98, "O": -2.54, "Si": 3.45}}, "run_times": ["r²SCAN+rVV10 relaxation, perturbation theory with a field and Allen–Feldman sums in our DFT code (104 atoms): 880 s on 16 vCPUs (AMD EPYC)."]}